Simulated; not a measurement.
{"formula": "Zr2N2Se", "space_group": "Immm", "property": "orbital make-up of the electronic states", "method": {"name": "r²SCAN, with Löwdin's projections of the states", "program": "our DFT code", "known_error": "In our tests on 61 crystals, our DFT code and VASP agreed within 0.05 eV on a centre and 1 point on a share nine times in ten, but another choice of orbitals often changes a share by 10 to 60% of itself, and typically moves a centre by 0.1 eV, or by 0.3 for an early metal's d and 0.7 for a metal's p."}, "notes": ["Our DFT code projects the states on free atoms' orbitals, made orthogonal by Löwdin's method, and our own script averages over energy, so counts and shares are approximate.", "A shell's centre is the mean energy of the middle 80% of its filled states, over all its element's atoms, and its marks are the means around their 10% and 90% points. Its count includes its share of the bonds, so a formally empty shell has one too.", "What a shell has below the lowest energy that is counted, as in the 2s bands of N, O and F, is left out, so its count can be short.", "Energies are from the valence-band top, and states are counted down to −12 eV. A shell may have gaps between its marks, so its centre is a mean and needn't be a level. Weight in a distant band can pull a mark far out, and the centre too.", "The shares of the highest filled and the lowest empty state are means over any states that are degenerate with them. Those within 0.3 eV can differ, since a flatter band nearby can outweigh that state.", "The rest of the states lies in shells that aren't named, such as most elements' outer s, or in no orbital, as between the atoms. Most metals' empty p shells aren't projected on, so their neighbours' counts and shares take in part of that weight.", "These states are calculated without spin–orbit coupling, which would split Se 4p.", "The remaining notes are on the crystal's structure and ground state.", "The gap in r²SCAN is typically 20 to 30% too narrow, by our tests."], "caution": "The crystal's structure or ground state is in some doubt; see the notes after the results.", "values": {"filled_shells": {"Zr 4d": {"electrons_per_atom": 2.1, "centre_eV": -3.24, "lower_mark_eV": -4.4, "upper_mark_eV": -1.5}, "N 2p": {"electrons_per_atom": 4.1, "centre_eV": -2.79, "lower_mark_eV": -4.3, "upper_mark_eV": -0.9}, "Se 4p": {"electrons_per_atom": 4.8, "centre_eV": -1.97, "lower_mark_eV": -3.8, "upper_mark_eV": -0.6}}, "shares_within_0.3_eV_of_the_valence_band_top_percent": {"Se 4p": 69, "N 2p": 24, "Zr 4d": 5, "the rest": 2}, "shares_within_0.3_eV_of_the_conduction_band_bottom_percent": {"Zr 4d": 95, "N 2p": 4, "the rest": 1}, "shares_of_the_highest_filled_state_percent": {"N 2p": 68, "Se 4p": 28, "Zr 4d": 1, "the rest": 3}, "shares_of_the_lowest_empty_state_percent": {"Zr 4d": 99, "the rest": 1}}, "structure": {"cell": {"a": 3.626, "b": 4.123, "c": 12.031}, "sites": [["Zr", "4i", 0, 0, 0.1768], ["N", "4j", 0.5, 0, 0.2724], ["Se", "2b", 0, 0.5, 0.5]], "relaxed_in": "r²SCAN", "starting_structure": "a calculated one from the Alexandria database"}, "ground_state": {"method": "r²SCAN", "program": "our DFT code", "energy_above_hull_meV_per_atom": 53, "magnetic_order": "none"}, "notes_on_the_results": {"notes": ["The remaining notes are on the crystal's structure and ground state.", "The crystal lies 53 meV per atom above another structure of this formula, one from the Materials Project in space group P6_3/mmc."]}, "run_times": {"this_property": ["Our DFT code, r²SCAN single point with density of states (5 atoms, 7×7×7 k-mesh, 16×16×16 k-mesh for the density of states): 8 s on 16 vCPUs (Intel Xeon)."]}}